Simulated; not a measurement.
{"formula": "ZnSn2O5", "space_group": "Cmcm", "property": "point defect", "of": {"defect": "Li on Zn's site"}, "method": {"name": "DD-RSH-CAM supercell at one k-point, with the atoms held where r²SCAN left them after a search in PBEsol, and corrected for its size", "program": "VASP 6.6.1, with our DFT code for the band gap and the permittivities, and pydefect 0.10.1 for the correction", "known_error": "Four deep acceptors' levels were 0.4 to 1.2 eV deeper than measured."}, "notes": ["Charges from +1 to −1 were calculated, in a supercell of 80 atoms whose images lie 10.3 Å apart. There, at one mean-value k-point, away from Γ, VASP relaxed nine defect structures with PBEsol, and then, with r²SCAN, the best at each charge that the defect held. A relaxation stops, often at its first step in the second functional, once it is predicted to gain under 4 meV more in the first or 8 meV in the second, and that gain is counted. One that runs out of steps may have up to 50 meV left. The size correction (after Kumagai and Oba) uses a static permittivity of 9.2 to 15.7 by axis.", "VASP then ran DD-RSH-CAM on three of the defect's structures and on the perfect cell, with the atoms held. Those are the states that were stable in r²SCAN or might become so, and the hybrid hasn't tested any other charge. The valence-band top is the perfect cell's highest level, moved by r²SCAN's step from its k-point to the true top, and the gap of 4.3 eV is DD-RSH-CAM's by our DFT code. These values leave out spin–orbit coupling, which hardly changes the ground state's gap. DD-RSH-CAM's share of exact exchange falls from 100% at short range to 26% at long range, which is the inverse of the crystal's electronic permittivity, and is half way between at 0.3 Å.", "This Li has no valence electron left to give once the defect's charge is −1, so at +1 the further holes are on the host's atoms. Only the nearest neighbours are listed, so longer bonds may be left out.", "In our tests on nine oxides of Zn, Cd or main-group metals, DD-RSH-CAM's gap was always wider than the measured one, by 0.7 eV on average. So this gap may be too wide, and levels may lie nearer one edge or both than is given.", "The remaining notes are on the crystal's structure and ground state.", "The gap of an oxide of Zn, Cd, In or tetravalent Sn in r²SCAN is often half the real one."], "caution": "Some of these results are doubtful; see the notes after them.", "values": {"host_band_gap_eV": 4.29, "stable_charges": [1, -1], "transition_levels": [{"charges": "+1/-1", "above_valence_band_eV": 2.02, "below_conduction_band_eV": 2.27}]}, "structure": {"cell": {"a": 3.937, "b": 10.326, "c": 10.28}, "sites": [["Zn", "4c", 0, 0.1823, 0.25], ["Sn", "8f", 0, 0.1368, 0.567], ["O", "4c", 0, 0.7752, 0.25], ["O", "8f", 0, 0.0513, 0.1135], ["O", "8f", 0, 0.3076, 0.06]], "relaxed_in": "r²SCAN", "starting_structure": "a calculated one from the Alexandria database"}, "ground_state": {"method": "r²SCAN", "program": "our DFT code", "energy_above_hull_meV_per_atom": 85, "magnetic_order": "none"}, "notes_on_the_results": {"notes": ["As the Fermi level rises through the gap, the defect's charge goes from +1 to −1. (+1/−1) lies 2.02 eV above the valence-band top and 2.27 eV below the conduction-band bottom. It takes more than one electron at once (negative U), and there the charge 0 lies 0.41 eV higher.", "Counting from the valence-band top, the study from r²SCAN's energies, in HSE06's gap of 2.7 eV, has (+1/0) at 0.80 eV; (0/−1) at 0.88 eV. That puts (+1/0) 1.94 eV and (0/−1) 1.86 eV below HSE06's conduction-band bottom. That study's energy at a charge of 0 isn't plain r²SCAN's, whose self-interaction tends to spread a carrier. The trapped hole's energy is taken from its orbital, as calculated in the same structure without that carrier.", "At a charge of −1, it has 6 O at 1.86 to 2.45 Å, where Zn had 6 O at 1.95 to 2.34 Å. At a charge of +1, it has 6 O at 1.99 to 2.32 Å, where Zn had 6 O at 1.95 to 2.34 Å, and 2 O atoms have moved 0.7 Å off their sites, and two O have formed a bond of 1.51 Å.", "At a charge of +1, DD-RSH-CAM leaves a force of 2.0 eV/Å, net of any in the perfect cell, on an atom, so that state might gain up to some tenths of an eV by relaxing. With self-interaction taken out, the study in r²SCAN traps a hole 0.88 eV from the valence-band top, at a charge of 0. Methods can differ by half an eV or more on such a carrier, even on one structure."]}, "run_times": {"this_property": ["Our DFT code, r²SCAN DFPT permittivity and Born charges with their ground state (16 atoms, 80 k-points, further k-points of its own for the field's response): 52 s on 16 vCPUs (AMD EPYC).", "Our DFT code, RPA@r²SCAN dielectric matrix at one q-point with its ground state (16 atoms, 3 k-points, 872 empty bands, 150 eV screening cutoff): 14 s on 16 vCPUs (AMD EPYC).", "Our DFT code, DD-RSH-CAM single point (16 atoms, 81 k-points): 69 s on 16 vCPUs (Intel Xeon).", "Our DFT code, DD-RSH-CAM's screened stand-in single point with band energies (16 atoms, 81 k-points, bands at 3 k-points): 78 s on 16 vCPUs (AMD EPYC).", "Our DFT code, r²SCAN single point (16 atoms, 48 k-points): 11 s on 4 vCPUs (Intel Xeon Platinum 8259CL).", "Our DFT code, HSE06 single point with band energies (16 atoms, 81 k-points, bands at 3 k-points): 83 s on 16 vCPUs (Intel Xeon).", "Our DFT code, r²SCAN single point with band energies (16 atoms, 96 k-points, bands at 4 k-points): 12 s on 4 vCPUs (Intel Xeon 6975P-C).", "Our DFT code, r²SCAN DFPT Γ-point phonons, permittivity and Born charges with their ground state (16 atoms, 80 k-points, further k-points of its own for the field's response): 6.0 min on 4 vCPUs (Intel Xeon Platinum 8488C).", "pydefect, finite-size charge corrections, 18 runs: 2 to 5 s each on 4 vCPUs (AMD EPYC), summing to 57 s.", "Its runs, timed or not, include those on the perfect crystal, and the semilocal search for the defect's structures."]}}